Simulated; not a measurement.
{"formula": "Y3Pt4Ge4", "space_group": "Immm", "property": "plasma frequency and Fermi velocity", "method": {"name": "r²SCAN", "program": "The DFT code and BoltzTraP2 26.3.1", "known_error": "In our tests on 28 metals, its plasma frequencies missed the measured ones by 13% in the median and were mostly too high, most of all in the magnets Fe and FeSn, at 1.7 and 2.6 times the measured."}, "notes": ["BoltzTraP2 interpolated the bands from 1178 irreducible k-points. The sums over the Fermi surface are at 300 K, without spin–orbit coupling. The plasma frequency is Drude's, unscreened. All electrons are taken to have one mean free path λ, which isn't calculated. Correlations that make electrons heavier are left out."], "structure": {"cell": {"a": 4.179, "b": 7.081, "c": 13.822}, "sites": [["Y", "2a", 0, 0, 0], ["Y", "4j", 0.5, 0, 0.3744], ["Pt", "8l", 0, 0.2984, 0.3267], ["Ge", "4h", 0, 0.1867, 0.5], ["Ge", "4i", 0, 0, 0.2204]], "relaxed_in": "r²SCAN", "starting_structure": "a calculated one from the Alexandria database"}, "values": {"plasma_frequency_eV": 2.88, "rms_fermi_velocity_1e5_m_per_s": 4.16, "resistivity_times_mean_free_path_1e-16_ohm_m2": 26.9, "lowest_plasma_frequency_eV": 2.25, "highest_plasma_frequency_eV": 3.49, "resistivity_times_mean_free_path_along_best_axis_1e-16_ohm_m2": 20.4, "resistivity_times_mean_free_path_along_worst_axis_1e-16_ohm_m2": 37.1}, "ground_state": {"method": "r²SCAN", "program": "dft", "energy_above_hull_meV_per_atom": 46, "magnetic_order": "none"}, "notes_on_the_results": {"notes": ["The plasma frequency is 3.49 eV along a, 2.77 along c and 2.25 along b, with a root mean square of 2.88. On their own k-mesh, these sums have 0.34 states per eV and atom at the Fermi level.", "The resistivity times λ is 20.4 × 10⁻¹⁶ Ω m² along a, 27.9 along c and 37.1 along b, with a harmonic mean of 26.9."]}, "run_times": {"this_property": ["r²SCAN single point with band energies, 7 runs (11 atoms, 240 k-points): from 8 s (bands at 77 k-points) to 40 s (bands at 1,178 k-points) on 16 vCPUs (AMD EPYC), summing to 2.4 min.", "BoltzTraP2, band interpolation and Boltzmann transport, 4 runs (11 atoms, 6 bands): from 3 s (77 irreducible k-points) to 7 s (1,178 irreducible k-points) on 4 vCPUs (AMD EPYC), summing to 17 s.", "Together these used 40 vCPU-minutes."]}}